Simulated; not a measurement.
{"formula": "Ag2Bi2O2SeS", "space_group": "P4mm", "property": "lattice thermal conductivity", "of": {"temperature_K": 300}, "method": {"name": "harmonic phonons by finite displacements in r²SCAN", "program": "Our DFT code for the forces and phonopy 4.13 for the interpolation, with our own scripts for the force constants and sums", "known_error": "In our tests of r²SCAN, 11 of 136 crystals with a measured structure had an imaginary mode, and in 7 crystals whose lowest mode was at 20i to 73i cm⁻¹, VASP's lay within 9 cm⁻¹ of it."}, "notes": ["The vibrations are calculated without spin–orbit coupling, which can shift them with such heavy atoms.", "The remaining notes are on the crystal's structure and ground state.", "The ground state's two gaps alone don't show whether spin–orbit coupling has inverted the bands.", "r²SCAN puts Cu's and Ag's filled d levels too high, so such a compound's gap is typically 0.6 to 1.1 eV too narrow, and can close.", "With spin–orbit coupling a gap in r²SCAN is usually too narrow, unless the bands are inverted, so it needn't be nearer the real one than the gap without."], "caution": "Some of these results are doubtful; see the notes after them.", "structure": {"cell": {"a": 3.967, "c": 9.389}, "sites": [["Ag", "2c", 0.5, 0, 0], ["Bi", "1a", 0, 0, 0.356], ["Bi", "1b", 0.5, 0.5, 0.6194], ["O", "2c", 0.5, 0, 0.4865], ["Se", "1a", 0, 0, 0.7914], ["S", "1b", 0.5, 0.5, 0.1914]], "relaxed_in": "r²SCAN", "starting_structure": "a calculated one from the Open Quantum Materials Database"}, "values": {"conductivity_W_per_m_K": null}, "ground_state": {"method": "r²SCAN", "program": "our DFT code", "energy_above_hull_meV_per_atom": 6, "magnetic_order": "none"}, "notes_on_the_results": {"notes": ["No conductivity was calculated, since the Boltzmann equation needs every phonon to be real.", "There are imaginary modes at 2 of the 6 wavevectors that were calculated. The lowest calculated mode is 22i cm⁻¹ at M. It has 100% of its kinetic energy on Ag, and moves the atoms mostly perpendicular to c. Ag moves furthest. So the crystal would probably distort at 0 K, unless zero-point motion prevents it. Heat can make such a structure stable, which harmonic phonons can't show."]}, "run_times": {"this_property": ["Our DFT code, r²SCAN single point (8 atoms, 512 k-points): 29 s on 4 vCPUs (AMD EPYC).", "Our DFT code, r²SCAN single point, 42 runs: from 19 s (8 atoms, 512 k-points) to 52 s (16 atoms, 256 k-points) on 16 vCPUs (AMD EPYC), summing to 25 min.", "Our DFT code, r²SCAN DFPT permittivity and Born charges with their ground state (8 atoms, 144 k-points, further k-points of its own for the field's response): 22 s on 16 vCPUs (AMD EPYC).", "phonopy, phonon spectrum and thermal properties from given force constants (8 atoms): 2 s on 4 vCPUs (AMD EPYC).", "phonopy, phonon density of states from given force constants (8 atoms): 1 s on 4 vCPUs (AMD EPYC).", "Together these used 6.7 vCPU-hours."]}}